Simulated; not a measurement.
{"formula": "EuYSi2O7", "space_group": "C2", "property": "effective masses", "method": {"name": "r²SCAN without spin–orbit coupling or phonons, as the bare bands' conductivity masses, averaged over each edge's carriers at 300 K", "program": "The DFT code and BoltzTraP2 26.3.1"}, "notes": ["A carrier's mass is the harmonic mean over directions.", "The distance to the next band is the least at one k-point, among the states within 0.1 eV of the edge.", "A density-of-states mass is that of one band with both spins which would hold as many carriers.", "Spin–orbit coupling on its heavy atoms can change the masses markedly.", "The moments are held in their order, which a real crystal may have lost at 300 K. Another order, even of nearly the same energy, can halve or double a heavy mass.", "Values are capped at 50 mₑ. A heavier mass is only rough, and the interpolation's noise can make it far too light.", "Coordinates of k are in the reciprocal axes of the conventional cell.", "The remaining notes are on the crystal's structure and ground state.", "r²SCAN puts Eu's filled 4f levels too high, which narrows the gap of a compound of divalent Eu or closes it, and its volume can be 5% too small. It also binds trivalent Eu too weakly, by about 0.6 eV for each Eu atom beyond its usual error, in our test against measurement.", "Beside the open 4f shell of trivalent Ce, Eu or Yb, the gap in r²SCAN usually opens at the 4f levels, and was 4 to 8 times too narrow in our tests on five oxides.", "r²SCAN can choose the wrong magnetic order, or give one to a crystal that really has none."], "caution": "Some of these results are doubtful; see the notes after them.", "values": {"electron_mass_mₑ": 12, "electron_masses_by_direction_mₑ": {"at 26° from [101]": 7.1, "along b": 9.6, "at 3° from [10−1]": "over 50"}, "electron_density_of_states_mass_mₑ": 9.8, "effective_density_of_conduction_states_at_300_K_per_cm3": 7.6e+20, "conduction_bottom_at": "near k = (0.33, 0, 0.35)", "distance_to_the_next_conduction_band_of_its_spin_eV": 4.61, "distance_to_the_conduction_bottom_of_the_other_spin_eV": 3.85, "hole_mass_mₑ": 5.9, "hole_masses_by_direction_mₑ": {"along b": 3.4, "at 15° from [101]": 5.6, "at 7° from [10−1]": 27}, "hole_density_of_states_mass_mₑ": 5.1, "effective_density_of_valence_states_at_300_K_per_cm3": 2.9e+20, "valence_top_at": "near k = (0.18, 0, −0.07)", "distance_to_the_next_valence_band_of_its_spin_eV": 0.07, "distance_to_the_valence_top_of_the_other_spin_eV": 0.38}, "structure": {"cell": {"a": 6.958, "b": 9.121, "c": 4.717, "beta": 101.81}, "sites": [["Eu", "2a", 0, 0, 0], ["Y", "2a", 0, 0.6129, 0], ["Si", "4c", 0.2153, 0.3034, 0.4125], ["O", "2b", 0, 0.2898, 0.5], ["O", "4c", 0.1229, 0.8044, 0.286], ["O", "4c", 0.226, 0.4528, 0.2265], ["O", "4c", 0.242, 0.1588, 0.2204]], "relaxed_in": "r²SCAN", "starting_structure": "a calculated one from the Alexandria database"}, "ground_state": {"method": "r²SCAN", "program": "dft", "energy_above_hull_meV_per_atom": 10, "magnetic_order": "ferromagnetic", "kind_of_order_is_decided_in_this_method": false}, "notes_on_the_results": {"notes": ["Electrons, whose edge lies at a point near k = (0.33, 0, 0.35): 7.09 mₑ at 26° from [101], 9.60 along b and 140 at 3° from [10−1], with a harmonic mean of 11.9. Their density-of-states mass, that of one band with both spins which would hold as many carriers as all their valleys do, is 9.76 mₑ. At the edge's own wavevector, the next band of its spin lies 5.60 eV higher. Among the states within 0.1 eV of the edge, that vertical distance falls to about 4.61 eV. The other spin's edge lies about 3.85 eV higher.", "HSE06 puts the conduction bottom at zone-boundary point k = (0, 0, 0.5), so the electrons' masses may differ from these.", "HSE06 puts the valence top at zone-boundary point k = (0, 0, 0.5), so the holes' masses may differ from these.", "The gap of these bands, 0.62 eV, is well under HSE06's, 3.45, so their edges may be other states than the real ones, or have other shapes.", "The remaining notes are on the crystal's structure and ground state.", "Its Eu has a moment of about 6 μB, which marks it as trivalent, or nearly so. The real trivalent ion has no moment in its ground state, since its orbital moment, which is left out here, cancels its spin. r²SCAN also puts its one empty majority-spin 4f level at or just above the Fermi level, which closes any real gap or makes it far too narrow.", "The magnetic order is undecided, since the lowest states are too close to rank with confidence.", "The gap depends on the order: in r²SCAN and on the same k-points, another state, with opposed spins and no net moment, has a gap that is 0.05 eV wider."], "on_the_method": {"known_error": "We have no test on magnets or on bands as narrow as its electrons' and holes', whose masses depend strongly on the functional, and whose real carriers often hop as small polarons."}}, "run_times": {"this_property": ["r²SCAN single point with band energies, 5 runs (11 atoms, 288 k-points, spin-polarised): from 12 s (bands at 2 k-points) to 54 s (bands at 320 k-points) on 16 vCPUs (Intel Xeon), summing to 2.5 min.", "BoltzTraP2, band interpolation and Boltzmann transport (11 atoms, 6 bands, 377 irreducible k-points): 4 s on 4 vCPUs (Intel Xeon).", "Together these used 40 vCPU-minutes."]}}